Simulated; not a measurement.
{"formula": "KInBr3", "space_group": "P-3", "property": "large polarons", "method": {"name": "r²SCAN+rVV10, by Fröhlich's model and Feynman's solution of it, from the band masses, the Born charges and the vibrations at Γ, with the response to a field in r²SCAN", "program": "dft", "known_error": "In our tests on six simple semiconductors and halides, the electrons' coupling lay within 20% of the value that follows from measurements in five (listed by Devreese, arXiv:cond-mat/0004497) and was half of it in CuCl (whose measured phonon we took from memory), and holes, edges of d or f bands and compounds of Pb, Bi or Po weren't tested."}, "notes": ["Spin–orbit coupling is left out. Where an edge is made of the levels of In or Br, other than s levels, it can change that carrier's mass severalfold, and the other values change with the mass.", "Masses are in electron masses, at the polar phonons' energy from each band edge, and α is the Fröhlich coupling. The model leaves out short-range forces, which can trap a carrier whatever its α.", "The remaining notes are on the crystal's structure and ground state.", "The gap of a halide in r²SCAN+rVV10 is typically 25 to 35% too narrow, by our tests."], "structure": {"cell": {"a": 8.469, "c": 10.733}, "sites": [["K", "2c", 0, 0, 0.2379], ["K", "2d", "1/3", "2/3", 0.3714], ["In", "2d", "1/3", "2/3", 0.7428], ["In", "2d", "1/3", "2/3", 0.997], ["Br", "6g", 0.086, 0.3898, 0.1243], ["Br", "6g", 0.0956, 0.3811, 0.6193]], "relaxed_in": "r²SCAN+rVV10", "starting_structure": "a calculated one from the Materials Project"}, "values": {"electron_frohlich_coupling": 4.09, "electron_polaron_binding_meV": 73, "electron_polaron_mass_m_e": 2.4, "hole_frohlich_coupling": 7.59, "hole_polaron_binding_meV": null, "hole_polaron_mass_m_e": null, "mean_longitudinal_polar_phonon_meV": 17}, "ground_state": {"method": "r²SCAN+rVV10", "program": "dft", "energy_above_hull_meV_per_atom": 0, "magnetic_order": "none"}, "notes_on_the_results": {"notes": ["ε∞ is 3.43 and ε₀ is 7.15, and 1/ε∞ − 1/ε₀, as a mean over directions, is 0.152. The longitudinal polar modes that screen most lie between 10 and 26 meV.", "Electrons, at A: the conductivity mass is 0.80, and α uses ⟨√m⟩² = 0.84. Summed over the polar modes, α is 4.09, and with a mean phonon of 17 meV the length √(ħ/2mω) is 16.4 Å. The polaron is bound by 73.3 meV, and its mass is 2.4.", "Holes, at Γ: the conductivity mass is 2.5, and α uses ⟨√m⟩² = 2.9. Summed over the polar modes, α is 7.59, and with a mean phonon of 17 meV the length √(ħ/2mω) is 8.9 Å. The polaron is bound by 150 meV, and its mass is 150. With the band's anisotropy, the coupling is taken to add to the polaron's mass as α = 8.91 would in a round band. By direction and band, the masses run from about 1.8 to 9.4 or more, so one mass stands for them only roughly. The polaron's binding and mass count as no value, since so strongly coupled a carrier may well trap itself and hop, which a large polaron's model doesn't describe. At A the valence bands are within 0.04 eV of this edge, which a parabola with that conductivity mass wouldn't be, so the holes' values are rough."]}, "run_times": {"this_property": ["r²SCAN+rVV10 finite-difference Γ-point phonons with their ground state (20 atoms, 24 k-points): 1.9 min on 16 vCPUs (AMD EPYC).", "r²SCAN DFPT permittivity and Born charges with their ground state (20 atoms, 24 k-points, further k-points of its own for the field's response): 21 s on 16 vCPUs (AMD EPYC).", "r²SCAN+rVV10 single point with band energies, 2 runs (20 atoms, 18 k-points, bands at 77 k-points): 20 to 21 s each on 16 vCPUs (AMD EPYC).", "Together these used 48 vCPU-minutes."]}}